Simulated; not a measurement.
{"series": "H beside C on the O site of amorphous In₂O₃ in a stack of amorphous HfO₂ on amorphous In₂O₃, by its depth at interface 1, amorphous In₂O₃ under amorphous HfO₂", "what_changes": "its depth, and with it the local bonds and strain, which differ from site to site", "about": "These values are gathered from the members' own records, and the series may have further members that aren't given here. A pair of members is compared in the methods that have both. The methods disagree on it if two put it in opposite orders, each by more than any stated margin, and it's otherwise too close to tell if one is within that margin. Signs are counted likewise. A percentage is null where the mean size is within the margin. Agreement between methods doesn't show that they're right.", "quantities": [{"quantity": "the binding energy against the free atoms or radicals, in eV, with the Fermi level at mid-gap in amorphous In₂O₃", "methods_and_checks": ["Plane-wave PAW DFT, with waves that fade out about a cutoff of 510 eV and end at 561, the one k-point (¼, ¼, ¼) and 0.01 eV of Gaussian smearing. The meta-GGA r²SCAN and the screened hybrid HSE06 each relaxed all the atoms, at a fixed lattice. The learned potential PET-MAD proposed the forms. Each defect is in its lowest held charge, and a group such as OH is whole unless a note says otherwise. A layer's band edges are calculated apart, in the same functional on a k-mesh, and lined up by the potential at its inner atoms. They are the bulk material's, and lack a thin layer's confinement, though a monolayer's are those of the lone sheet. A crystal's have r²SCAN's shift from spin–orbit coupling, which nothing else has, and a glass's lie in the tails of its bands. Against 10 measured activation energies of H₂'s reaction with dangling bonds and of the H's loss, with zero-point terms, HSE06 was 0.35 eV off on average (16% of their size). That missed our marks, but beat predicting no change between like cases. The others' mean misses were: HISS 0.36 eV (17%), r²SCAN 0.39 eV (18%). At the Si and Ge of a channel, its barriers counted from H₂ in the gas were on average 0.33 eV too low (21%), and its energies to free an H atom 0.48 eV too high (18%). Some of the measured barriers count from H₂ dissolved in the oxide, which could move that first error by 0.1 eV (6%) either way. Those are all in Si, SiGe, SiC or SiO₂, and no other material's, passivant's or step's energy was checked. r²SCAN's anharmonic X–H stretches were on average 2.6% from 12 measured ones, some of them on free surfaces. That failed our check, as it did no better between like cases than predicting no change. Against 10 measured levels of dangling bonds at Si and SiC under SiO₂, HSE06 was 0.58 eV off on average (28% of the gap). That failed our check, as it did no better between like cases than predicting no change. On Si its +1/0 levels were on average 0.31 eV too low (28%), and its 0/−1 levels 0.13 eV too high (12%). On SiC those of a C adatom over a second-layer C, which may not be the measured centre, were 2.01 eV too high (62%). Against 46 measured levels of main-group defects in bulk crystals, placed in the middle of such stacks' channels, HSE06 gave a value for 43, and was 0.13 eV off on average (7% of the gap). That missed our marks, but beat predicting no change between like cases. Against 24 measured levels of transition metals placed likewise, HSE06 was 0.18 eV off on average (13% of the gap). That passed our check. Against 9 measured levels in insulators, which are less surely assigned, HSE06 gave a value for 7, and was 0.54 eV off on average (8% of the insulator's calculated gap), mostly too low. That missed our marks, but beat predicting no change between like cases. Against 36 measured valence offsets at insulators, HSE06 was 0.73 eV off on average (36% of their size), mostly too low. That missed our marks, but beat predicting no change between like cases. HSE06's isotropic hyperfine couplings were a median of 22% from 9 measured ones. That missed our marks, but beat predicting no change between like cases."], "members": [{"member": "at a depth of 0.7 Å (O237, which was bonded to two In and one Hf)", "note": "At mid-gap HSE06 has the charge +6 when bare, and +7 with the passivant. In HSE06's charge +7 and +3 the passivant isn't bonded to C251, as it is in the rest. A level between the two sorts moves the passivant, which may have a barrier. This site's other passivants may count from the higher form, so their energies needn't compare with these. Bare: In HSE06 these atoms have left their sites in the clean stack, by up to 3.3 Å: in charge +6, C251, O61, O87, O107 and O111; in charge +5, C251 and O61; in charge +4, O61; in charge +3, O220; in charge +2, O107 and O220; in charge +1, O107; in charge −1 and −2, C251 and O220. The energies and levels of such a charge include that rearrangement. Bare: In HSE06's charge +6 and +4 the stack has rebonded well beyond the defect, and an atom over 5 Å away has moved by over 1 Å. Its energy and levels include that rearrangement. Bare: In HSE06 the far atoms' potential fits the model of charge +6 poorly, so its correction is less sure. With the passivant: In HSE06 these atoms have left their sites in the clean stack, by up to 3.1 Å: in charge +7, C251, In30, O61, O107 and O111; in charge +5, C251, In13, O61 and O185; in charge +4, C251, In13 and O61; in charge +3, O61, O107 and O220; in charge +2 and +1, C251 and O61; in charge −1, C251 and O220. The energies and levels of such a charge include that rearrangement. With the passivant: In charge +4, +3 and +1 the atoms ended in different forms in HSE06 and r²SCAN, so part of their difference is one of structure. "}, {"member": "at a depth of 2.3 Å (O130, which was bonded to four In)", "note": "At mid-gap HSE06 has the charge +6 when bare, and +7 with the passivant. In HSE06's charge +7 the passivant isn't bonded to C251, as it is in the rest. A level between the two sorts moves the passivant, which may have a barrier. This site's other passivants may count from the higher form, so their energies needn't compare with these. Bare: In HSE06 these atoms have left their sites in the clean stack, by up to 2.2 Å: in charge +6, C251, In5, In29, In44, O128 and O250; in charge +4, C251, In29, In44 and O250. The energies and levels of such a charge include that rearrangement. Bare: In HSE06's charge +6 and +4 the stack has rebonded well beyond the defect, and an atom over 5 Å away has moved by over 1 Å. Its energy and levels include that rearrangement. Bare: In HSE06 the far atoms' potential fits the model of charge +6 poorly, so its correction is less sure. With the passivant: In r²SCAN charge +5 lies 2.08 eV lower, by its relaxation alone, once the defect has moved to a site nearby, which isn't counted here. With the passivant: In HSE06 these atoms have left their sites in the clean stack, by up to 2.2 Å: in charge +7, C251, In29, In44, O128 and O250; in charge +5 and +4, C251, In29 and In44. The energies and levels of such a charge include that rearrangement. With the passivant: In HSE06's charge +7, +5 and +4 the stack has rebonded well beyond the defect, and an atom over 5 Å away has moved by over 1 Å. Its energy and levels include that rearrangement. With the passivant: In HSE06 the far atoms' potential fits the model of charge +7 and +5 poorly, so its correction is less sure.", "HSE06": 3.8, "HISS": 3.9, "r²SCAN": 3.47}, {"member": "at a depth of 6.4 Å (O86, which was bonded to four In)", "note": "At mid-gap HSE06 has the charge +6 when bare, and +7 with the passivant. This site's other passivants may count from the higher form, so their energies needn't compare with these. Bare: In HSE06 these atoms have left their sites in the clean stack, by up to 5.5 Å: in charge +6, C251, In5, In28, In44, In50, O61, O64, O83, O88, O121, O128 and O226; in charge +5, In5, In28, In44, In50, O61 and O128; in charge +4, In5, In28, In44, In50, O61, O121 and O128. The energies and levels of such a charge include that rearrangement. Bare: In HSE06's charge +6, +5 and +4 the stack has rebonded well beyond the defect, and an atom over 5 Å away has moved by over 1 Å. Its energy and levels include that rearrangement. Bare: In HSE06 the far atoms' potential fits the model of charge +6 poorly, so its correction is less sure. With the passivant: In HSE06 these atoms have left their sites in the clean stack, by up to 2.6 Å: in charge +7, C251, In5, In28, In30, In44, In50, O61, O64, O69, O88 and O128; in charge +5, In5, In28, In30, In44, In50, O61, O121 and O128; in charge +4, In30, O61 and O128. The energies and levels of such a charge include that rearrangement. With the passivant: In HSE06's charge +7 and +5 the stack has rebonded well beyond the defect, and an atom over 5 Å away has moved by over 1 Å. Its energy and levels include that rearrangement. With the passivant: In HSE06 the far atoms' potential fits the model of charge +7 poorly, so its correction is less sure.", "HSE06": 3.96, "HISS": 4.07, "r²SCAN": 3.64}]}, {"quantity": "the energy that passivation takes up, in eV, with atoms exchanged with their elements and the Fermi level at mid-gap in amorphous In₂O₃", "methods_and_checks": ["Plane-wave PAW DFT, with waves that fade out about a cutoff of 510 eV and end at 561, the one k-point (¼, ¼, ¼) and 0.01 eV of Gaussian smearing. The meta-GGA r²SCAN and the screened hybrid HSE06 each relaxed all the atoms, at a fixed lattice. The learned potential PET-MAD proposed the forms. Each defect is in its lowest held charge, and a group such as OH is whole unless a note says otherwise. A layer's band edges are calculated apart, in the same functional on a k-mesh, and lined up by the potential at its inner atoms. They are the bulk material's, and lack a thin layer's confinement, though a monolayer's are those of the lone sheet. A crystal's have r²SCAN's shift from spin–orbit coupling, which nothing else has, and a glass's lie in the tails of its bands. Against 10 measured activation energies of H₂'s reaction with dangling bonds and of the H's loss, with zero-point terms, HSE06 was 0.35 eV off on average (16% of their size). That missed our marks, but beat predicting no change between like cases. The others' mean misses were: HISS 0.36 eV (17%), r²SCAN 0.39 eV (18%). At the Si and Ge of a channel, its barriers counted from H₂ in the gas were on average 0.33 eV too low (21%), and its energies to free an H atom 0.48 eV too high (18%). Some of the measured barriers count from H₂ dissolved in the oxide, which could move that first error by 0.1 eV (6%) either way. Those are all in Si, SiGe, SiC or SiO₂, and no other material's, passivant's or step's energy was checked. r²SCAN's anharmonic X–H stretches were on average 2.6% from 12 measured ones, some of them on free surfaces. That failed our check, as it did no better between like cases than predicting no change. Against 10 measured levels of dangling bonds at Si and SiC under SiO₂, HSE06 was 0.58 eV off on average (28% of the gap). That failed our check, as it did no better between like cases than predicting no change. On Si its +1/0 levels were on average 0.31 eV too low (28%), and its 0/−1 levels 0.13 eV too high (12%). On SiC those of a C adatom over a second-layer C, which may not be the measured centre, were 2.01 eV too high (62%). Against 46 measured levels of main-group defects in bulk crystals, placed in the middle of such stacks' channels, HSE06 gave a value for 43, and was 0.13 eV off on average (7% of the gap). That missed our marks, but beat predicting no change between like cases. Against 24 measured levels of transition metals placed likewise, HSE06 was 0.18 eV off on average (13% of the gap). That passed our check. Against 9 measured levels in insulators, which are less surely assigned, HSE06 gave a value for 7, and was 0.54 eV off on average (8% of the insulator's calculated gap), mostly too low. That missed our marks, but beat predicting no change between like cases. Against 36 measured valence offsets at insulators, HSE06 was 0.73 eV off on average (36% of their size), mostly too low. That missed our marks, but beat predicting no change between like cases. HSE06's isotropic hyperfine couplings were a median of 22% from 9 measured ones. That missed our marks, but beat predicting no change between like cases."], "members": [{"member": "at a depth of 0.7 Å (O237, which was bonded to two In and one Hf)", "note": "At mid-gap HSE06 has the charge +6 when bare, and +7 with the passivant. In HSE06's charge +7 and +3 the passivant isn't bonded to C251, as it is in the rest. A level between the two sorts moves the passivant, which may have a barrier. This site's other passivants may count from the higher form, so their energies needn't compare with these. Bare: In HSE06 these atoms have left their sites in the clean stack, by up to 3.3 Å: in charge +6, C251, O61, O87, O107 and O111; in charge +5, C251 and O61; in charge +4, O61; in charge +3, O220; in charge +2, O107 and O220; in charge +1, O107; in charge −1 and −2, C251 and O220. The energies and levels of such a charge include that rearrangement. Bare: In HSE06's charge +6 and +4 the stack has rebonded well beyond the defect, and an atom over 5 Å away has moved by over 1 Å. Its energy and levels include that rearrangement. Bare: In HSE06 the far atoms' potential fits the model of charge +6 poorly, so its correction is less sure. With the passivant: In HSE06 these atoms have left their sites in the clean stack, by up to 3.1 Å: in charge +7, C251, In30, O61, O107 and O111; in charge +5, C251, In13, O61 and O185; in charge +4, C251, In13 and O61; in charge +3, O61, O107 and O220; in charge +2 and +1, C251 and O61; in charge −1, C251 and O220. The energies and levels of such a charge include that rearrangement. With the passivant: In charge +4, +3 and +1 the atoms ended in different forms in HSE06 and r²SCAN, so part of their difference is one of structure. "}, {"member": "at a depth of 2.3 Å (O130, which was bonded to four In)", "note": "At mid-gap HSE06 has the charge +6 when bare, and +7 with the passivant. In HSE06's charge +7 the passivant isn't bonded to C251, as it is in the rest. A level between the two sorts moves the passivant, which may have a barrier. This site's other passivants may count from the higher form, so their energies needn't compare with these. Bare: In HSE06 these atoms have left their sites in the clean stack, by up to 2.2 Å: in charge +6, C251, In5, In29, In44, O128 and O250; in charge +4, C251, In29, In44 and O250. The energies and levels of such a charge include that rearrangement. Bare: In HSE06's charge +6 and +4 the stack has rebonded well beyond the defect, and an atom over 5 Å away has moved by over 1 Å. Its energy and levels include that rearrangement. Bare: In HSE06 the far atoms' potential fits the model of charge +6 poorly, so its correction is less sure. With the passivant: In r²SCAN charge +5 lies 2.08 eV lower, by its relaxation alone, once the defect has moved to a site nearby, which isn't counted here. With the passivant: In HSE06 these atoms have left their sites in the clean stack, by up to 2.2 Å: in charge +7, C251, In29, In44, O128 and O250; in charge +5 and +4, C251, In29 and In44. The energies and levels of such a charge include that rearrangement. With the passivant: In HSE06's charge +7, +5 and +4 the stack has rebonded well beyond the defect, and an atom over 5 Å away has moved by over 1 Å. Its energy and levels include that rearrangement. With the passivant: In HSE06 the far atoms' potential fits the model of charge +7 and +5 poorly, so its correction is less sure.", "HSE06": -1.54, "HISS": -1.63, "r²SCAN": -1.14}, {"member": "at a depth of 6.4 Å (O86, which was bonded to four In)", "note": "At mid-gap HSE06 has the charge +6 when bare, and +7 with the passivant. This site's other passivants may count from the higher form, so their energies needn't compare with these. Bare: In HSE06 these atoms have left their sites in the clean stack, by up to 5.5 Å: in charge +6, C251, In5, In28, In44, In50, O61, O64, O83, O88, O121, O128 and O226; in charge +5, In5, In28, In44, In50, O61 and O128; in charge +4, In5, In28, In44, In50, O61, O121 and O128. The energies and levels of such a charge include that rearrangement. Bare: In HSE06's charge +6, +5 and +4 the stack has rebonded well beyond the defect, and an atom over 5 Å away has moved by over 1 Å. Its energy and levels include that rearrangement. Bare: In HSE06 the far atoms' potential fits the model of charge +6 poorly, so its correction is less sure. With the passivant: In HSE06 these atoms have left their sites in the clean stack, by up to 2.6 Å: in charge +7, C251, In5, In28, In30, In44, In50, O61, O64, O69, O88 and O128; in charge +5, In5, In28, In30, In44, In50, O61, O121 and O128; in charge +4, In30, O61 and O128. The energies and levels of such a charge include that rearrangement. With the passivant: In HSE06's charge +7 and +5 the stack has rebonded well beyond the defect, and an atom over 5 Å away has moved by over 1 Å. Its energy and levels include that rearrangement. With the passivant: In HSE06 the far atoms' potential fits the model of charge +7 poorly, so its correction is less sure.", "HISS": -1.81, "r²SCAN": -1.31}]}, {"quantity": "the level +7/+5 with the passivant, in eV over the valence edge of amorphous In₂O₃", "methods_and_checks": ["Plane-wave PAW DFT, with waves that fade out about a cutoff of 510 eV and end at 561, the one k-point (¼, ¼, ¼) and 0.01 eV of Gaussian smearing. The meta-GGA r²SCAN and the screened hybrid HSE06 each relaxed all the atoms, at a fixed lattice. The learned potential PET-MAD proposed the forms. Each defect is in its lowest held charge, and a group such as OH is whole unless a note says otherwise. A layer's band edges are calculated apart, in the same functional on a k-mesh, and lined up by the potential at its inner atoms. They are the bulk material's, and lack a thin layer's confinement, though a monolayer's are those of the lone sheet. A crystal's have r²SCAN's shift from spin–orbit coupling, which nothing else has, and a glass's lie in the tails of its bands. Against 10 measured activation energies of H₂'s reaction with dangling bonds and of the H's loss, with zero-point terms, HSE06 was 0.35 eV off on average (16% of their size). That missed our marks, but beat predicting no change between like cases. The others' mean misses were: HISS 0.36 eV (17%), r²SCAN 0.39 eV (18%). At the Si and Ge of a channel, its barriers counted from H₂ in the gas were on average 0.33 eV too low (21%), and its energies to free an H atom 0.48 eV too high (18%). Some of the measured barriers count from H₂ dissolved in the oxide, which could move that first error by 0.1 eV (6%) either way. Those are all in Si, SiGe, SiC or SiO₂, and no other material's, passivant's or step's energy was checked. r²SCAN's anharmonic X–H stretches were on average 2.6% from 12 measured ones, some of them on free surfaces. That failed our check, as it did no better between like cases than predicting no change. Against 10 measured levels of dangling bonds at Si and SiC under SiO₂, HSE06 was 0.58 eV off on average (28% of the gap). That failed our check, as it did no better between like cases than predicting no change. On Si its +1/0 levels were on average 0.31 eV too low (28%), and its 0/−1 levels 0.13 eV too high (12%). On SiC those of a C adatom over a second-layer C, which may not be the measured centre, were 2.01 eV too high (62%). Against 46 measured levels of main-group defects in bulk crystals, placed in the middle of such stacks' channels, HSE06 gave a value for 43, and was 0.13 eV off on average (7% of the gap). That missed our marks, but beat predicting no change between like cases. Against 24 measured levels of transition metals placed likewise, HSE06 was 0.18 eV off on average (13% of the gap). That passed our check. Against 9 measured levels in insulators, which are less surely assigned, HSE06 gave a value for 7, and was 0.54 eV off on average (8% of the insulator's calculated gap), mostly too low. That missed our marks, but beat predicting no change between like cases. Against 36 measured valence offsets at insulators, HSE06 was 0.73 eV off on average (36% of their size), mostly too low. That missed our marks, but beat predicting no change between like cases. HSE06's isotropic hyperfine couplings were a median of 22% from 9 measured ones. That missed our marks, but beat predicting no change between like cases."], "members": [{"member": "at a depth of 0.7 Å (O237, which was bonded to two In and one Hf)", "note": "In HSE06 these two charges are never the lowest together. In HSE06's charge +7 and +3 the passivant isn't bonded to C251, as it is in the rest. A level between the two sorts moves the passivant, which may have a barrier. This site's other passivants may count from the higher form, so their energies needn't compare with these. Bare: In HSE06 these atoms have left their sites in the clean stack, by up to 3.3 Å: in charge +6, C251, O61, O87, O107 and O111; in charge +5, C251 and O61; in charge +4, O61; in charge +3, O220; in charge +2, O107 and O220; in charge +1, O107; in charge −1 and −2, C251 and O220. The energies and levels of such a charge include that rearrangement. Bare: In HSE06's charge +6 and +4 the stack has rebonded well beyond the defect, and an atom over 5 Å away has moved by over 1 Å. Its energy and levels include that rearrangement. Bare: In HSE06 the far atoms' potential fits the model of charge +6 poorly, so its correction is less sure. With the passivant: In HSE06 these atoms have left their sites in the clean stack, by up to 3.1 Å: in charge +7, C251, In30, O61, O107 and O111; in charge +5, C251, In13, O61 and O185; in charge +4, C251, In13 and O61; in charge +3, O61, O107 and O220; in charge +2 and +1, C251 and O61; in charge −1, C251 and O220. The energies and levels of such a charge include that rearrangement. With the passivant: In charge +4, +3 and +1 the atoms ended in different forms in HSE06 and r²SCAN, so part of their difference is one of structure. "}, {"member": "at a depth of 2.3 Å (O130, which was bonded to four In)", "note": "In HSE06's charge +7 the passivant isn't bonded to C251, as it is in the rest. A level between the two sorts moves the passivant, which may have a barrier. This site's other passivants may count from the higher form, so their energies needn't compare with these. Bare: In HSE06 these atoms have left their sites in the clean stack, by up to 2.2 Å: in charge +6, C251, In5, In29, In44, O128 and O250; in charge +4, C251, In29, In44 and O250. The energies and levels of such a charge include that rearrangement. Bare: In HSE06's charge +6 and +4 the stack has rebonded well beyond the defect, and an atom over 5 Å away has moved by over 1 Å. Its energy and levels include that rearrangement. Bare: In HSE06 the far atoms' potential fits the model of charge +6 poorly, so its correction is less sure. With the passivant: In r²SCAN charge +5 lies 2.08 eV lower, by its relaxation alone, once the defect has moved to a site nearby, which isn't counted here. With the passivant: In HSE06 these atoms have left their sites in the clean stack, by up to 2.2 Å: in charge +7, C251, In29, In44, O128 and O250; in charge +5 and +4, C251, In29 and In44. The energies and levels of such a charge include that rearrangement. With the passivant: In HSE06's charge +7, +5 and +4 the stack has rebonded well beyond the defect, and an atom over 5 Å away has moved by over 1 Å. Its energy and levels include that rearrangement. With the passivant: In HSE06 the far atoms' potential fits the model of charge +7 and +5 poorly, so its correction is less sure.", "HSE06": 2.57, "HISS": 3.1, "TASK": 1.84}, {"member": "at a depth of 6.4 Å (O86, which was bonded to four In)", "note": "This site's other passivants may count from the higher form, so their energies needn't compare with these. Bare: In HSE06 these atoms have left their sites in the clean stack, by up to 5.5 Å: in charge +6, C251, In5, In28, In44, In50, O61, O64, O83, O88, O121, O128 and O226; in charge +5, In5, In28, In44, In50, O61 and O128; in charge +4, In5, In28, In44, In50, O61, O121 and O128. The energies and levels of such a charge include that rearrangement. Bare: In HSE06's charge +6, +5 and +4 the stack has rebonded well beyond the defect, and an atom over 5 Å away has moved by over 1 Å. Its energy and levels include that rearrangement. Bare: In HSE06 the far atoms' potential fits the model of charge +6 poorly, so its correction is less sure. With the passivant: In HSE06 these atoms have left their sites in the clean stack, by up to 2.6 Å: in charge +7, C251, In5, In28, In30, In44, In50, O61, O64, O69, O88 and O128; in charge +5, In5, In28, In30, In44, In50, O61, O121 and O128; in charge +4, In30, O61 and O128. The energies and levels of such a charge include that rearrangement. With the passivant: In HSE06's charge +7 and +5 the stack has rebonded well beyond the defect, and an atom over 5 Å away has moved by over 1 Å. Its energy and levels include that rearrangement. With the passivant: In HSE06 the far atoms' potential fits the model of charge +7 poorly, so its correction is less sure."}]}, {"quantity": "the level +5/+4 with the passivant, in eV over the valence edge of amorphous In₂O₃", "methods_and_checks": ["Plane-wave PAW DFT, with waves that fade out about a cutoff of 510 eV and end at 561, the one k-point (¼, ¼, ¼) and 0.01 eV of Gaussian smearing. The meta-GGA r²SCAN and the screened hybrid HSE06 each relaxed all the atoms, at a fixed lattice. The learned potential PET-MAD proposed the forms. Each defect is in its lowest held charge, and a group such as OH is whole unless a note says otherwise. A layer's band edges are calculated apart, in the same functional on a k-mesh, and lined up by the potential at its inner atoms. They are the bulk material's, and lack a thin layer's confinement, though a monolayer's are those of the lone sheet. A crystal's have r²SCAN's shift from spin–orbit coupling, which nothing else has, and a glass's lie in the tails of its bands. Against 10 measured activation energies of H₂'s reaction with dangling bonds and of the H's loss, with zero-point terms, HSE06 was 0.35 eV off on average (16% of their size). That missed our marks, but beat predicting no change between like cases. The others' mean misses were: HISS 0.36 eV (17%), r²SCAN 0.39 eV (18%). At the Si and Ge of a channel, its barriers counted from H₂ in the gas were on average 0.33 eV too low (21%), and its energies to free an H atom 0.48 eV too high (18%). Some of the measured barriers count from H₂ dissolved in the oxide, which could move that first error by 0.1 eV (6%) either way. Those are all in Si, SiGe, SiC or SiO₂, and no other material's, passivant's or step's energy was checked. r²SCAN's anharmonic X–H stretches were on average 2.6% from 12 measured ones, some of them on free surfaces. That failed our check, as it did no better between like cases than predicting no change. Against 10 measured levels of dangling bonds at Si and SiC under SiO₂, HSE06 was 0.58 eV off on average (28% of the gap). That failed our check, as it did no better between like cases than predicting no change. On Si its +1/0 levels were on average 0.31 eV too low (28%), and its 0/−1 levels 0.13 eV too high (12%). On SiC those of a C adatom over a second-layer C, which may not be the measured centre, were 2.01 eV too high (62%). Against 46 measured levels of main-group defects in bulk crystals, placed in the middle of such stacks' channels, HSE06 gave a value for 43, and was 0.13 eV off on average (7% of the gap). That missed our marks, but beat predicting no change between like cases. Against 24 measured levels of transition metals placed likewise, HSE06 was 0.18 eV off on average (13% of the gap). That passed our check. Against 9 measured levels in insulators, which are less surely assigned, HSE06 gave a value for 7, and was 0.54 eV off on average (8% of the insulator's calculated gap), mostly too low. That missed our marks, but beat predicting no change between like cases. Against 36 measured valence offsets at insulators, HSE06 was 0.73 eV off on average (36% of their size), mostly too low. That missed our marks, but beat predicting no change between like cases. HSE06's isotropic hyperfine couplings were a median of 22% from 9 measured ones. That missed our marks, but beat predicting no change between like cases."], "members": [{"member": "at a depth of 0.7 Å (O237, which was bonded to two In and one Hf)", "note": "In HSE06 these two charges are never the lowest together. In HSE06's charge +7 and +3 the passivant isn't bonded to C251, as it is in the rest. A level between the two sorts moves the passivant, which may have a barrier. This site's other passivants may count from the higher form, so their energies needn't compare with these. Bare: In HSE06 these atoms have left their sites in the clean stack, by up to 3.3 Å: in charge +6, C251, O61, O87, O107 and O111; in charge +5, C251 and O61; in charge +4, O61; in charge +3, O220; in charge +2, O107 and O220; in charge +1, O107; in charge −1 and −2, C251 and O220. The energies and levels of such a charge include that rearrangement. Bare: In HSE06's charge +6 and +4 the stack has rebonded well beyond the defect, and an atom over 5 Å away has moved by over 1 Å. Its energy and levels include that rearrangement. Bare: In HSE06 the far atoms' potential fits the model of charge +6 poorly, so its correction is less sure. With the passivant: In HSE06 these atoms have left their sites in the clean stack, by up to 3.1 Å: in charge +7, C251, In30, O61, O107 and O111; in charge +5, C251, In13, O61 and O185; in charge +4, C251, In13 and O61; in charge +3, O61, O107 and O220; in charge +2 and +1, C251 and O61; in charge −1, C251 and O220. The energies and levels of such a charge include that rearrangement. With the passivant: In charge +4, +3 and +1 the atoms ended in different forms in HSE06 and r²SCAN, so part of their difference is one of structure. "}, {"member": "at a depth of 2.3 Å (O130, which was bonded to four In)", "note": "In HSE06's charge +7 the passivant isn't bonded to C251, as it is in the rest. A level between the two sorts moves the passivant, which may have a barrier. This site's other passivants may count from the higher form, so their energies needn't compare with these. Bare: In HSE06 these atoms have left their sites in the clean stack, by up to 2.2 Å: in charge +6, C251, In5, In29, In44, O128 and O250; in charge +4, C251, In29, In44 and O250. The energies and levels of such a charge include that rearrangement. Bare: In HSE06's charge +6 and +4 the stack has rebonded well beyond the defect, and an atom over 5 Å away has moved by over 1 Å. Its energy and levels include that rearrangement. Bare: In HSE06 the far atoms' potential fits the model of charge +6 poorly, so its correction is less sure. With the passivant: In r²SCAN charge +5 lies 2.08 eV lower, by its relaxation alone, once the defect has moved to a site nearby, which isn't counted here. With the passivant: In HSE06 these atoms have left their sites in the clean stack, by up to 2.2 Å: in charge +7, C251, In29, In44, O128 and O250; in charge +5 and +4, C251, In29 and In44. The energies and levels of such a charge include that rearrangement. With the passivant: In HSE06's charge +7, +5 and +4 the stack has rebonded well beyond the defect, and an atom over 5 Å away has moved by over 1 Å. Its energy and levels include that rearrangement. With the passivant: In HSE06 the far atoms' potential fits the model of charge +7 and +5 poorly, so its correction is less sure.", "HSE06": 3.7, "HISS": 4.2, "TASK": 3.11, "r²SCAN": 2.97}, {"member": "at a depth of 6.4 Å (O86, which was bonded to four In)", "note": "This site's other passivants may count from the higher form, so their energies needn't compare with these. Bare: In HSE06 these atoms have left their sites in the clean stack, by up to 5.5 Å: in charge +6, C251, In5, In28, In44, In50, O61, O64, O83, O88, O121, O128 and O226; in charge +5, In5, In28, In44, In50, O61 and O128; in charge +4, In5, In28, In44, In50, O61, O121 and O128. The energies and levels of such a charge include that rearrangement. Bare: In HSE06's charge +6, +5 and +4 the stack has rebonded well beyond the defect, and an atom over 5 Å away has moved by over 1 Å. Its energy and levels include that rearrangement. Bare: In HSE06 the far atoms' potential fits the model of charge +6 poorly, so its correction is less sure. With the passivant: In HSE06 these atoms have left their sites in the clean stack, by up to 2.6 Å: in charge +7, C251, In5, In28, In30, In44, In50, O61, O64, O69, O88 and O128; in charge +5, In5, In28, In30, In44, In50, O61, O121 and O128; in charge +4, In30, O61 and O128. The energies and levels of such a charge include that rearrangement. With the passivant: In HSE06's charge +7 and +5 the stack has rebonded well beyond the defect, and an atom over 5 Å away has moved by over 1 Å. Its energy and levels include that rearrangement. With the passivant: In HSE06 the far atoms' potential fits the model of charge +7 poorly, so its correction is less sure."}]}]}